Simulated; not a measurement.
{"series": "Core levels after adsorption of Si2Cl6 on Si(100)", "what_changes": "how the surface is ended", "about": "These values are gathered from the members' own records, and the series may have further members that aren't given here. A pair of members is compared in the methods that have both. The methods disagree on it if two put it in opposite orders, each by more than any stated margin, and it's otherwise too close to tell if one is within that margin. Signs are counted likewise. A percentage is null where the mean size is within the margin. Agreement between methods doesn't show that they're right.", "quantities": [{"quantity": "Si 2p3/2 binding energy from the clean face's vacuum level, in eV", "methods_and_checks": ["Plane-wave PAW DFT in VASP 6.6.1, as the difference of total energies with and without a core hole, corrected on a surface for the hole's periodic images. Each functional takes the same structure, which r²SCAN+rVV10 in our DFT code relaxed, mostly from a learned potential's proposal. Each element's binding energies are tied to one measured line, so the functionals' agreement on their size shows little, and it's their changes between members that test them. The runs have a frozen core, and on our test molecules r²SCAN's 2p shifts of Al, Si, P and S were on average 6 to 7% larger than all-electron PySCF's, by up to 0.6 eV, and some metals' were off by as large a share or more. A small shift whose initial- and final-state parts nearly cancel can be off by a larger one. A member with unlike atoms of an element gives the sort that its note names. Unless the quantity names an element, that atom can be of another element from one member to the next, as the one that binds comes first. Outside metals each face has its own zero, its vacuum level, so a change of binding energy between faces includes that of their potentials, and spectra wouldn't show it as it stands. Members can differ in their site and coverage, and their own records have the known errors."], "members": [{"member": "bare Si(100), with buckled dimers (p(2×2))", "note": "2p3/2 of Si in Si2Cl6, bonded to 3 Cl and Si, and to Si of the surface; its sort is unchecked against measurements", "r²SCAN": 106.8, "HSE06": 106.91, "PBEsol": 106.64}, {"member": "Si(100)-(2×1), with one NH₂ and one H on each dimer, and every NH₂ on the same side of the row", "note": "2p3/2 of Si in Si2Cl6, bonded to 3 Cl and Si, and to N of the surface; its sort is unchecked against measurements", "r²SCAN": 106.72, "HSE06": 106.88, "PBEsol": 106.52}], "agreement": {"margin": 0.1, "all methods": {"on_each_member's_sign": {"agree": 2, "disagree": 0}, "on_each_pair's_order": {"agree": 0, "disagree": 0, "too_close_to_tell": 1}}, "HSE06 against r²SCAN": {"on_each_member's_sign": {"agree": 2, "disagree": 0}, "on_each_pair's_order": {"agree": 0, "disagree": 0, "too_close_to_tell": 1}, "mean_difference": 0.135, "mean_absolute_difference_as_percent_of_the_mean_size": 0.1, "mean_absolute_difference_in_changes_between_members_as_percent_of_their_mean_size": null}, "PBEsol against r²SCAN": {"on_each_member's_sign": {"agree": 2, "disagree": 0}, "on_each_pair's_order": {"agree": 0, "disagree": 0, "too_close_to_tell": 1}, "mean_difference": -0.18, "mean_absolute_difference_as_percent_of_the_mean_size": 0.2, "mean_absolute_difference_in_changes_between_members_as_percent_of_their_mean_size": null}}}, {"quantity": "shift from free Si2Cl6's Si bonded to 3 Cl and Si, in eV", "methods_and_checks": ["Plane-wave PAW DFT in VASP 6.6.1, as the difference of total energies with and without a core hole, corrected on a surface for the hole's periodic images. Each functional takes the same structure, which r²SCAN+rVV10 in our DFT code relaxed, mostly from a learned potential's proposal. Each element's binding energies are tied to one measured line, so the functionals' agreement on their size shows little, and it's their changes between members that test them. The runs have a frozen core, and on our test molecules r²SCAN's 2p shifts of Al, Si, P and S were on average 6 to 7% larger than all-electron PySCF's, by up to 0.6 eV, and some metals' were off by as large a share or more. A small shift whose initial- and final-state parts nearly cancel can be off by a larger one. A member with unlike atoms of an element gives the sort that its note names. Unless the quantity names an element, that atom can be of another element from one member to the next, as the one that binds comes first. Outside metals each face has its own zero, its vacuum level, so a change of binding energy between faces includes that of their potentials, and spectra wouldn't show it as it stands. Members can differ in their site and coverage, and their own records have the known errors."], "members": [{"member": "bare Si(100), with buckled dimers (p(2×2))", "note": "2p3/2 of Si in Si2Cl6, bonded to 3 Cl and Si, and to Si of the surface; counted from free Si2Cl6's Si bonded to 3 Cl and Si; its sort is unchecked against measurements", "r²SCAN": -2.39, "HSE06": -2.39, "PBEsol": -2.41}, {"member": "Si(100)-(2×1), with one NH₂ and one H on each dimer, and every NH₂ on the same side of the row", "note": "2p3/2 of Si in Si2Cl6, bonded to 3 Cl and Si, and to N of the surface; counted from free Si2Cl6's Si bonded to 3 Cl and Si; its sort is unchecked against measurements", "r²SCAN": -2.46, "HSE06": -2.42, "PBEsol": -2.53}], "agreement": {"margin": 0.1, "all methods": {"on_each_member's_sign": {"agree": 2, "disagree": 0}, "on_each_pair's_order": {"agree": 0, "disagree": 0, "too_close_to_tell": 1}}, "HSE06 against r²SCAN": {"on_each_member's_sign": {"agree": 2, "disagree": 0}, "on_each_pair's_order": {"agree": 0, "disagree": 0, "too_close_to_tell": 1}, "mean_difference": 0.02, "mean_absolute_difference_as_percent_of_the_mean_size": 0.8, "mean_absolute_difference_in_changes_between_members_as_percent_of_their_mean_size": null}, "PBEsol against r²SCAN": {"on_each_member's_sign": {"agree": 2, "disagree": 0}, "on_each_pair's_order": {"agree": 0, "disagree": 0, "too_close_to_tell": 1}, "mean_difference": -0.045, "mean_absolute_difference_as_percent_of_the_mean_size": 1.9, "mean_absolute_difference_in_changes_between_members_as_percent_of_their_mean_size": null}}}, {"quantity": "Cl 2p3/2 binding energy from the clean face's vacuum level, in eV", "methods_and_checks": ["Plane-wave PAW DFT in VASP 6.6.1, as the difference of total energies with and without a core hole, corrected on a surface for the hole's periodic images. Each functional takes the same structure, which r²SCAN+rVV10 in our DFT code relaxed, mostly from a learned potential's proposal. Each element's binding energies are tied to one measured line, so the functionals' agreement on their size shows little, and it's their changes between members that test them. The runs have a frozen core, and on our test molecules r²SCAN's 2p shifts of Al, Si, P and S were on average 6 to 7% larger than all-electron PySCF's, by up to 0.6 eV, and some metals' were off by as large a share or more. A small shift whose initial- and final-state parts nearly cancel can be off by a larger one. A member with unlike atoms of an element gives the sort that its note names. Unless the quantity names an element, that atom can be of another element from one member to the next, as the one that binds comes first. Outside metals each face has its own zero, its vacuum level, so a change of binding energy between faces includes that of their potentials, and spectra wouldn't show it as it stands. Members can differ in their site and coverage, and their own records have the known errors."], "members": [{"member": "bare Si(100), with buckled dimers (p(2×2))", "note": "2p3/2 of Cl in Si2Cl6, bonded to Si, and to Si of the surface; its sort is unchecked against measurements", "r²SCAN": 205.08, "HSE06": 205.03, "PBEsol": 204.92}, {"member": "Si(100)-(2×1), with one NH₂ and one H on each dimer, and every NH₂ on the same side of the row", "note": "2p3/2 of Cl in Si2Cl6, bonded to Si; its sort is unchecked against measurements", "r²SCAN": 203.5, "HSE06": 203.5, "PBEsol": 203.46}], "agreement": {"margin": 0.1, "all methods": {"on_each_member's_sign": {"agree": 2, "disagree": 0}, "on_each_pair's_order": {"agree": 1, "disagree": 0}}, "HSE06 against r²SCAN": {"on_each_member's_sign": {"agree": 2, "disagree": 0}, "on_each_pair's_order": {"agree": 1, "disagree": 0}, "mean_difference": -0.025, "mean_absolute_difference_as_percent_of_the_mean_size": 0.0, "mean_absolute_difference_in_changes_between_members_as_percent_of_their_mean_size": 3.2}, "PBEsol against r²SCAN": {"on_each_member's_sign": {"agree": 2, "disagree": 0}, "on_each_pair's_order": {"agree": 1, "disagree": 0}, "mean_difference": -0.1, "mean_absolute_difference_as_percent_of_the_mean_size": 0.0, "mean_absolute_difference_in_changes_between_members_as_percent_of_their_mean_size": 7.6}}}, {"quantity": "shift from free Si2Cl6's Cl bonded to Si, in eV", "methods_and_checks": ["Plane-wave PAW DFT in VASP 6.6.1, as the difference of total energies with and without a core hole, corrected on a surface for the hole's periodic images. Each functional takes the same structure, which r²SCAN+rVV10 in our DFT code relaxed, mostly from a learned potential's proposal. Each element's binding energies are tied to one measured line, so the functionals' agreement on their size shows little, and it's their changes between members that test them. The runs have a frozen core, and on our test molecules r²SCAN's 2p shifts of Al, Si, P and S were on average 6 to 7% larger than all-electron PySCF's, by up to 0.6 eV, and some metals' were off by as large a share or more. A small shift whose initial- and final-state parts nearly cancel can be off by a larger one. A member with unlike atoms of an element gives the sort that its note names. Unless the quantity names an element, that atom can be of another element from one member to the next, as the one that binds comes first. Outside metals each face has its own zero, its vacuum level, so a change of binding energy between faces includes that of their potentials, and spectra wouldn't show it as it stands. Members can differ in their site and coverage, and their own records have the known errors."], "members": [{"member": "bare Si(100), with buckled dimers (p(2×2))", "note": "2p3/2 of Cl in Si2Cl6, bonded to Si, and to Si of the surface; counted from free Si2Cl6's Cl bonded to Si; its sort is unchecked against measurements", "r²SCAN": -1.38, "HSE06": -1.44, "PBEsol": -1.5}, {"member": "Si(100)-(2×1), with one NH₂ and one H on each dimer, and every NH₂ on the same side of the row", "note": "2p3/2 of Cl in Si2Cl6, bonded to Si; counted from free Si2Cl6's Cl bonded to Si; its sort is unchecked against measurements", "r²SCAN": -2.95, "HSE06": -2.96, "PBEsol": -2.96}], "agreement": {"margin": 0.1, "all methods": {"on_each_member's_sign": {"agree": 2, "disagree": 0}, "on_each_pair's_order": {"agree": 1, "disagree": 0}}, "HSE06 against r²SCAN": {"on_each_member's_sign": {"agree": 2, "disagree": 0}, "on_each_pair's_order": {"agree": 1, "disagree": 0}, "mean_difference": -0.035, "mean_absolute_difference_as_percent_of_the_mean_size": 1.6, "mean_absolute_difference_in_changes_between_members_as_percent_of_their_mean_size": 3.2}, "PBEsol against r²SCAN": {"on_each_member's_sign": {"agree": 2, "disagree": 0}, "on_each_pair's_order": {"agree": 1, "disagree": 0}, "mean_difference": -0.065, "mean_absolute_difference_as_percent_of_the_mean_size": 3.0, "mean_absolute_difference_in_changes_between_members_as_percent_of_their_mean_size": 7.0}}}]}